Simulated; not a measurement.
{"formula": "C16H20MnN2O18", "space_group": "P-1", "property": "refractive index and optical absorption", "method": {"name": "r²SCAN+U+rVV10 by independent particles, moved to HSE06's gap, without excitons, local fields, phonons or spin–orbit coupling", "program": "dft", "known_error": "We have no test on magnets, and in our tests on 54 other crystals with direct gaps over 1.2 eV, it missed the refractive index measured below the gap by 3% on average."}, "notes": ["The onsets share the error of HSE06's gap. In our tests on eight chalcogenides of divalent manganese, HSE06 missed the measured gap by 0.3 eV on average, and was about 1 eV too narrow in the one oxide.", "Coordinates of k are in the reciprocal axes of the conventional cell.", "The remaining notes are on the crystal's structure and ground state.", "In our tests on oxides of divalent Mn or Ni, the gap in r²SCAN with a U was mostly too narrow, by up to 1.8 eV.", "r²SCAN+U+rVV10 can choose the wrong magnetic order, or give one to a crystal that really has none."], "caution": "Some of these results are doubtful; see the notes after them.", "values": {"refractive_index_at_long_wavelengths": 1.74, "electronic_permittivity": 3.03, "refractive_index_at_589_nm": 1.87, "refractive_index_at_589_nm_by_polarisation": {"at 30° from b": 1.59, "at 20° from a": 1.9, "at 10° from c": 2.11}, "birefringence_at_long_wavelengths": 0.313, "birefringence_at_589_nm": 0.514, "abbe_number": null, "onset_of_direct_absorption_at_1_per_μm_eV": 2.07, "onset_above_band_gap_eV": 0.02, "onset_of_direct_absorption_at_10_per_μm_eV": 3.72, "direct_absorption_at_589_nm_per_μm": 5.1, "efficiency_of_an_ideal_solar_cell_0.5_μm_thick_by_direct_absorption_percent": 7.9}, "structure": {"cell": {"a": 7.39, "b": 7.689, "c": 10.841, "alpha": 70.93, "beta": 82.58, "gamma": 63.71}, "sites": [["N", "2i", 0.3299, 0.199, 0.2581], ["H", "2i", 0.105, 0.6192, 0.0456], ["H", "2i", 0.0865, 0.263, 0.6584], ["H", "2i", 0.1337, 0.6379, 0.181], ["H", "2i", 0.3123, 0.7147, 0.608], ["H", "2i", 0.3192, 0.1719, 0.8786], ["H", "2i", 0.299, 0.3955, 0.8533], ["H", "2i", 0.3605, 0.2029, 0.4959], ["H", "2i", 0.3855, 0.84, 0.905], ["H", "2i", 0.4242, 0.8426, 0.0427], ["H", "2i", 0.5174, 0.7309, 0.2938], ["Mn", "1a", 0, 0, 0], ["C", "2i", 0.015, 0.7603, 0.678], ["C", "2i", 0.0599, 0.2549, 0.5649], ["C", "2i", 0.0608, 0.7734, 0.8051], ["C", "2i", 0.1295, 0.7211, 0.4654], ["C", "2i", 0.1657, 0.7313, 0.5853], ["C", "2i", 0.1725, 0.2165, 0.3551], ["C", "2i", 0.213, 0.2205, 0.4755], ["C", "2i", 0.2937, 0.6782, 0.3694], ["O", "2i", 0.0228, 0.0533, 0.1786], ["O", "2i", 0.0361, 0.6915, 0.1098], ["O", "2i", 0.1853, 0.6142, 0.882], ["O", "2i", 0.2798, 0.2531, 0.1431], ["O", "2i", 0.3041, 0.5861, 0.2935], ["O", "2i", 0.3232, 0.9085, 0.9705], ["O", "2i", 0.389, 0.259, 0.8424], ["O", "2i", 0.4297, 0.7426, 0.3747], ["O", "2i", 0.4947, 0.8651, 0.706]], "relaxed_in": "r²SCAN+U+rVV10 (U = 1.7 eV on Mn)", "starting_structure": "a measured one from the Crystallography Open Database"}, "ground_state": {"method": "r²SCAN+U+rVV10", "program": "dft", "energy_above_hull_meV_per_atom": 239, "magnetic_order": "ferromagnetic", "kind_of_order_is_decided_in_this_method": false}, "notes_on_the_results": {"notes": ["Every transition is moved up by 1.06 eV, which makes the least direct gap 2.07 eV, as in HSE06. That is also its band gap, to within 0.02 eV.", "The transition across r²SCAN+U+rVV10's least direct gap, at the zone-boundary point k = (0, 0.5, 0.5), is weak: its Kane energy 2|p|²/m is 0.03 eV, as a mean over polarisations. The first transition at that point whose mean Kane energy is 1 eV or more lies 2.39 eV higher.", "Some polarisation reaches 1 per μm at 2.07 eV, and each has done so by 2.45 eV. But they don't all reach it at once until 3.82 eV.", "Up to 9 eV, the mean ε₂, smoothed by 0.1 eV, has 6 peaks, of which the lowest in energy and the most prominent are 1.1 at 3.9 eV, 2.7 at 4.4 eV, 2.4 at 5.7 eV and 2.0 at 6.6 eV.", "Light of 589 nm lies above the direct gap, so the index there is the real part of a complex one, which we haven't tested and which can change fast with the wavelength. The mean index doesn't rise from 656 nm to 486, where it is 1.81 and 1.78, so it has no Abbe number.", "Sunlight (AM1.5G) offers 13.4 mA/cm² above the band gap of 2.05 eV, of which a film 500 nm thick on a mirror, with no reflection at its front, absorbs 5.0. With only the radiative loss of a perfect absorber with that gap, a film's efficiency would be 7.9%. That is as uncertain as the absorption near the edge.", "The shift exceeds the gap that it corrects, so the strength of the absorption near the edge is uncertain. Where that absorption is strong, the index is uncertain too, even at long wavelengths. In a magnet one shift for all transitions is crude, and those within an ion's own shell, which colour many such crystals, are missing.", "The remaining notes are on the crystal's structure and ground state.", "Its volume ends 6% smaller than in the measured structure from which it began. The calculation leaves out thermal and zero-point expansion.", "The magnetic order is undecided, since the lowest states are too close to rank with confidence. The spins lie 7.4 Å or more apart and hardly couple, so they would be paramagnetic at all but the lowest temperatures."]}, "run_times": {"this_property": ["HSE06 single point with band energies (57 atoms, 18 k-points, bands at 7 k-points, spin-polarised): 39 s on 32 vCPUs (AMD EPYC).", "r²SCAN+U+rVV10 single point with independent-particle optics (57 atoms, 96 k-points, 48-point k-mesh for the optics, 247 bands, k·p interpolation between the k-points, spin-polarised): 3.5 min on 16 vCPUs (Intel Xeon).", "r²SCAN+U+rVV10 single point with independent-particle optics (57 atoms, 96 k-points, 1 k-point for the optics, 73 empty bands, spin-polarised): 4.1 min on 16 vCPUs (Intel Xeon).", "Together these used 2.4 vCPU-hours."]}}